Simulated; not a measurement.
{"formula": "FeRh5Zn4", "space_group": "P4/mmm", "property": "orbital make-up of the electronic states", "method": {"name": "r²SCAN, with Löwdin's projections of the states", "program": "our DFT code", "known_error": "In our tests on 61 crystals, our DFT code and VASP agreed within 0.05 eV on a centre and 1 point on a share nine times in ten, but another choice of orbitals often changes a share by 10 to 60% of itself, and typically moves a centre by 0.1 eV, or by 0.3 for an early metal's d and 0.7 for a metal's p."}, "notes": ["Our DFT code projects the states on free atoms' orbitals, made orthogonal by Löwdin's method, and our own script averages over energy, so counts and shares are approximate.", "A shell's centre is the mean energy of the middle 80% of its filled states, over all its element's atoms, and its marks are the means around their 10% and 90% points. Its count includes its share of the bonds, so a formally empty shell has one too.", "In our tests against measurement (in arXiv:1505.05245 and arXiv:2007.11150), r²SCAN put the d states of Zn and Cd 1.6 to 3.2 eV too high.", "Energies are from the Fermi level, and states are counted down to −12 eV, or −17 for Zn 3d. A shell may have gaps between its marks, so its centre is a mean and needn't be a level. Weight in a distant band can pull a mark far out, and the centre too.", "Densities of states are of both spins, and are converged to about 5%, except beside narrow peaks and in dips. Those at the Fermi level are averaged over about 0.1 eV, so beside a steep edge they take in its tail.", "The rest of the states lies in shells that aren't named, such as most elements' outer s, or in no orbital, as between the atoms. Most metals' empty p shells aren't projected on, so their neighbours' counts and shares take in part of that weight.", "The remaining notes are on the crystal's structure and ground state.", "r²SCAN puts the magnetic metals Cr, Fe and Co too low in energy beside many of their compounds, so one that has been made can seem unstable, most of all where that element is among its competing phases.", "r²SCAN can give a metal moments that are too large, or that the real one lacks, and can choose the wrong order."], "structure": {"cell": {"a": 2.994, "c": 14.848}, "sites": [["Fe", "1a", 0, 0, 0], ["Rh", "1d", 0.5, 0.5, 0.5], ["Rh", "2h", 0.5, 0.5, 0.0979], ["Rh", "2h", 0.5, 0.5, 0.2992], ["Zn", "2g", 0, 0, 0.2007], ["Zn", "2g", 0, 0, 0.4]], "relaxed_in": "r²SCAN", "starting_structure": "a calculated one from the Alexandria database"}, "values": {"filled_shells": {"Fe 3d": {"electrons_per_atom": 6.4, "centre_eV": -3.75, "lower_mark_eV": -5.4, "upper_mark_eV": -1.4}, "Rh 4d": {"electrons_per_atom": 8.6, "centre_eV": -2.15, "lower_mark_eV": -4.9, "upper_mark_eV": -0.5}, "Zn 3d": {"electrons_per_atom": 10.0, "centre_eV": -6.76, "lower_mark_eV": -7.1, "upper_mark_eV": -5.8}}, "states_at_the_fermi_level_per_eV_per_atom": 0.36, "mean_states_per_eV_per_atom_in_ranges_from_the_fermi_level": {"−1.5 to 0 eV": 1.2, "−0.3 to 0 eV": 0.57, "0 to 0.3 eV": 0.34, "0 to 1.5 eV": 0.39}, "shares_at_the_fermi_level_percent": {"Rh 4d": 67, "Fe 3d": 4, "Zn 3d": 2, "the rest": 27}, "states_at_the_fermi_level_per_eV_per_atom_of_its_element": {"Fe 3d": 0.16, "Rh 4d": 0.49, "Zn 3d": 0.019}}, "ground_state": {"method": "r²SCAN", "program": "our DFT code", "energy_above_hull_meV_per_atom": 1, "magnetic_order": "ferromagnetic"}, "notes_on_the_results": {"notes": ["Within 1.5 eV of the Fermi level the density of states, per eV and atom and averaged over about 0.1 eV, is highest (1.61) at −0.60 eV. Within 1.5 eV of the Fermi level it is lowest (0.30) at +0.80 eV."]}, "run_times": {"this_property": ["Our DFT code, r²SCAN single point with density of states (10 atoms, 432 k-points, 2,420-point k-mesh for the density of states, spin-polarised): 38 s on 16 vCPUs (AMD EPYC)."]}}